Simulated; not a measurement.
{"formula": "ZrCuSn2", "space_group": "P4/nmm", "property": "surface energy and work function", "of": {"face": "(1 0 1)", "termination": "Sn, with CuSn at 0.65 Å beneath it as cut"}, "method": {"name": "r²SCAN on a slab", "program": "dft", "known_error": "In our r²SCAN tests, work functions were 0.2 eV too low on average and up to 0.7 (37 faces of 16 crystals), and five elements' mean surface energies within 21% of measurement; compounds' are untested."}, "notes": ["The surface stress is rough: in our test on one face of a metal, it went from 0.8 to 1.9 N/m with the mesh and the thickness.", "The slab is bare and stoichiometric. A learned potential (PET-OMat) chose its cut and starting positions, from which r²SCAN relaxed it. A reconstruction may have been missed, and no other thickness was tried.", "The values leave out spin–orbit coupling."], "values": {"surface_energy_J_per_m2": 1.24, "work_function_eV": 4.65, "tensile_surface_stress_averaged_over_directions_N_per_m": 1.9, "outer_atoms_move_out_from_slab_middle_A": {"Sn": -0.19}}, "structure": {"origin_choice": 2, "cell": {"a": 4.158, "c": 9.289}, "sites": [["Zr", "2c", 0.25, 0.25, 0.2492], ["Cu", "2a", 0.75, 0.25, 0], ["Sn", "2b", 0.75, 0.25, 0.5], ["Sn", "2c", 0.25, 0.25, 0.8291]], "relaxed_in": "r²SCAN", "starting_structure": "a calculated one from the Materials Cloud three-dimensional crystals database, as copied in the data set Massive Atomic Diversity", "slab": {"atoms": 24, "thickness_A": 11.4, "surface_cell": {"a": 4.16, "b": 10.18, "gamma": 90.0}}}, "ground_state": {"method": "r²SCAN", "program": "dft", "energy_above_hull_meV_per_atom": 0, "magnetic_order": "none"}, "notes_on_the_results": {"notes": ["The cut breaks 14.2 Zr–Sn (3.03 to 3.12 Å), 4.7 Cu–Cu (2.94 Å), 4.7 Cu–Sn (2.62 Å), 4.7 Sn–Sn (2.94 Å) and 4.7 Zr–Cu (3.11 Å) bonds per nm², for the two new faces together."]}, "run_times": {"this_property": ["The learned potential PET-OMat, first guess at the structure, which DFT may not use (8 atoms): 9 s on 4 vCPUs (AMD EPYC).", "The learned potential PET-OMat, screening and relaxations of candidate slabs, 3 runs (at most 112 atoms): from 21 s (1 face) to 2.5 min (12 faces) on 16 vCPUs, summing to 3.5 min.", "r²SCAN relaxation in a fixed cell (16 atoms, 81 k-points, cell with vacuum, 4 steps): 27 s on 4 vCPUs (AMD EPYC 9R45).", "r²SCAN relaxation in a fixed cell, 2 runs (24 atoms, 36 k-points, cell with vacuum): 42 s (7 steps) and 65 s (9 steps) on 16 vCPUs (AMD EPYC).", "r²SCAN single point, 4 runs: from 31 s (8 atoms, 1,183 k-points) to 1.7 min (16 atoms, 169 k-points, cell with vacuum) on 4 vCPUs, summing to 4.0 min.", "r²SCAN single point, 2 runs (24 atoms, 78 k-points, cell with vacuum): 40 to 41 s each on 16 vCPUs (AMD EPYC).", "Together these used 2.1 vCPU-hours.", "These runs were for 3 cuts of its faces together."]}}